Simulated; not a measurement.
{"title": "HF breaking the last Ge–Ge back bond of (*Ge)GeF₃, on Si₀.₅Ge₀.₅(100)-(2×1), with one H on each dimer atom (after 2 HF)", "sort": "cleavage of the last back bond", "process": "chemical etching, by neutral molecules or atoms in a vacuum, with no ions, light or solvent", "equation": "(*Ge)GeF₃ + HF(g) → *GeH + GeF₄(g)", "notation": "A star marks an atom that is bound to the rest of the solid, a dot a dangling bond, and (g) one molecule or atom in the gas.", "surface": "Si₀.₅Ge₀.₅(100)-(2×1), with one H on each dimer atom. On the reacting Ge atom, F took the place of H. The surface had already been through (*Ge)₂(*SiH)GeF + HF(g) → (*Ge)₂GeF₂ + *SiH₂. Then came (*Ge)₂GeF₂ + HF(g) → (*Ge)GeF₃ + *GeH. Each earlier step gave the lowest such product that a search found, whatever its barrier.", "molecules": ["HF, hydrogen fluoride"], "series": [{"series": "A molecule breaks one of a surface atom's bonds (the etchant: HF; the surface: Si₀.₅Ge₀.₅(100)-(2×1), with one H on each dimer atom; the site: 1; the bond: to *Ge (a back bond); the atom's end groups: F₃; the atom's bonds to the solid: 1; the earlier steps: 2 × HF)", "what_changes": "the proton's relay", "here": "none"}, {"series": "A molecule breaks one of a surface atom's bonds (the etchant: HF; the proton's relay: none; the atom's end groups: F₃; the atom's bonds to the solid: 1; the earlier steps: 2 × HF; the kind of bond: one to the solid)", "what_changes": "the surface and its site", "here": "Si₀.₅Ge₀.₅(100)-(2×1), with one H on each dimer atom; site 1; (*Ge)GeF₃; bond to *Ge (a back bond)"}, {"series": "A molecule breaks one of a surface atom's bonds (the etchant: HF; the proton's relay: none; the surface: Si₀.₅Ge₀.₅(100)-(2×1), with one H on each dimer atom; the site: 1; the atom's end groups at first: F; the kind of bond: one to the solid; the earlier steps' gas: HF)", "what_changes": "the number of earlier steps on that atom, and where an atom has unlike bonds the one that breaks", "here": "2, (*Ge)GeF₃, bond to *Ge (a back bond)"}], "method": {"slab": "The slab was cut from the bulk crystal, with 7 atomic layers and an H-capped back. The lowest 2 layers and their H are held. For this record DFT relaxed all but the 32 held atoms of the slab's 84 (Ge₂₈Si₂₈H₂₅F₃), in a periodic cell of 11.07 by 11.07 Å at 90° (1.22 nm²) that is 25 Å high.", "dft": "Plane-wave PAW DFT, with a cutoff of 570 eV (around which the plane waves fade out), a 2×2 mesh of k-points shifted from Γ by 0.5 and 0.5 of a step, Gaussian smearing of 0.01 eV and a dipole correction. Each gas is one molecule in a box, at the same cutoff. Structures were converged on r²SCAN+rVV10's own forces, to 0.03 eV/Å unless a doubt says otherwise, by our optimiser, in which a learned potential only chooses the next point. Each energy is then a single point with a search for lower electronic states, magnetic ones included. The values in HSE06-D3(BJ), rev-vdW-DF2, RPBE and ωB97M-V are such single points on r²SCAN+rVV10's structures, and not those methods' own minima or saddles. RPBE has no dispersion term, so can put a state that dispersion binds, as it does a large adsorbed molecule, far too high.", "search": "Paths were searched with the potential PET-MAD (PET-MAD-S 1.6, learned from r²SCAN without spin), with D3(BJ) added. From 1 choice of reacting atoms it relaxed 95 poses with the bonds half made, tried to climb from 2 of them to saddles, and drove the bonds from 10 other starts, and found 6 paths, repeats included. 4 of the lowest paths were then tried in DFT. The record gives one that runs downhill from the gas if there is one, and otherwise the lowest, preferring those without side reactions. Each saddle has a negative curvature in DFT, and was followed down on both sides. A lower path, or another reaction altogether, may exist. Any barrier between the gas and the path's start wasn't searched for in DFT. Beside those counts, a second search from 21 new starts, with another learned potential, offered DFT two further paths. The path that is given came from it. The lowest product was also sought by a second search, from new starts.", "clusters": "A value “on a cluster” is the slab's in ωB97M-V, plus the named method's less ωB97M-V's on H10F4Ge4Si, which is cut from each structure around the reacting atoms, with H on its 8 cut bonds. A gas is its own cluster. Those runs are the DFT code's, all-electron and scalar-relativistic, with the functionals in x2c-TZVPPall with added diffuse functions, and with no counterpoise correction. CCSD(T) is on restricted Hartree–Fock orbitals, with a frozen core and frozen natural orbitals, in x2c-TZVPPall, and MP2 adds the step to x2c-QZVPPall with diffuse functions, without extrapolating. Whatever the cluster leaves out, such as most of a molecule's binding by dispersion, stays the hybrid's. As a test of the cut, the change from r²SCAN+rVV10 to ωB97M-V in the barrier differs by 0.02 eV between cluster and slab, or 1% of that value.", "zero_point_terms": "They are harmonic, from the vibrations of 11 atoms at and around the reacting bonds, with all the others held.", "warnings": "The optimiser's points go through the program's interface for dynamics, which can warn of a trajectory's energy whenever the search jumps to an unrelated structure. A real change of electronic state at a given structure shows against its single point, and is then listed as a doubt."}, "known_errors": ["Where 17 saddles from the same search were set against experiments, mostly for small molecules on silicon and metals, r²SCAN+rVV10's energy from the gas was off by 0.38 eV on average (70% of their mean size), and too low in 16. Against seven measured activation energies of eliminations from silanes, halodisilanes and germanes in the gas, r²SCAN+rVV10 with zero-point terms was off by 0.18 eV on average (8%), and missed our mark on the changes between like reactions (0.28 eV off, or about 100% of their mean size). On those molecules ωB97M-V (7%) and CCSD(T) (5%) met our marks. The highest step of one atom's removal didn't predict the measured activation energies of eight whole etches of Si and SiO₂, and missed our mark. Three of those, all by halogens or their atoms, had a stage for which no path to a stable product was found, and the other five were off by 0.8 eV on average (about 80%).", "In a random 44 steps with a whole barrier, a harder search from another seed moved that by a mean 0.04 eV (3%), and lowered no highest saddle by over 0.05 eV, but in two it found only a barrier 0.3 or 0.5 eV (5 or 48%) higher. Of eight with a partial or stray path, it lowered one by 1.05 eV (75% of those barriers' mean). Of 11 with no barrier, it gave a saddle in one. ", "Energies are electronic ones, extrapolated to no smearing, with no zero-point, thermal or entropy terms and no spin–orbit coupling. They hold for this slab and coverage, and the slab's size wasn't varied for this case.", "A surface that earlier steps prepared may not be in its lowest form. ", "The earlier steps leave the group in a pit, where its neighbours' new atoms can press on it, and its leaving relieves that strain. "], "doubts": ["The alloy is one random arrangement, with each layer half Ge and every dimer Si–Ge, whereas Ge gathers at a real face.", "Some of these results are doubtful; see the notes after them."], "reacting_bonds": {"mechanism_searched": "The reacting Ge atom gains F, and the Ge atom from which it parts gains H.", "site_and_mechanism": "directly", "bonds_to_form": ["Ge52–F85", "Ge44–H86"], "bonds_to_break": ["F85–H86", "Ge52–Ge44"]}, "outcome": "One saddle was found on the path.", "values": [{"quantity": "barrier", "definition": "The energy of the saddle less that of the adsorbed complex. The path itself starts 0.10 eV above the latter, and no barrier between those two was calculated.", "eV": {"r²SCAN+rVV10": 2.07, "CCSD(T) on a cluster": 2.5, "HSE06-D3(BJ)": 2.28, "rev-vdW-DF2": 2.08, "RPBE": 2.24, "ωB97M-V": 2.42}, "agreement": "The slab's 4 methods with dispersion span 0.35 eV, or 17% of r²SCAN+rVV10's value.", "zero_point_term_to_add_eV": {"r²SCAN+rVV10": -0.15}}, {"quantity": "saddle's energy from the gas", "definition": "The energy of the saddle less that of the reactants apart. It's negative where the saddle lies below the gas's level.", "eV": {"r²SCAN+rVV10": 1.63, "CCSD(T) on a cluster": 2.14, "HSE06-D3(BJ)": 1.92, "rev-vdW-DF2": 1.69, "RPBE": 2.11, "ωB97M-V": 2.02}, "agreement": "The slab's 4 methods with dispersion agree on the sign, and span 0.39 eV, or 24% of r²SCAN+rVV10's value. RPBE, without dispersion, has the same sign as r²SCAN+rVV10.", "zero_point_term_to_add_eV": {"r²SCAN+rVV10": -0.08}}, {"quantity": "reverse barrier", "definition": "The energy of the saddle less that of the path's end.", "eV": {"r²SCAN+rVV10": 1.58, "CCSD(T) on a cluster": 2.14, "HSE06-D3(BJ)": 1.74, "rev-vdW-DF2": 1.43, "RPBE": 1.91, "ωB97M-V": 1.94}, "agreement": "The slab's 4 methods with dispersion span 0.51 eV, or 32% of r²SCAN+rVV10's value.", "zero_point_term_to_add_eV": {"r²SCAN+rVV10": -0.09}}, {"quantity": "adsorption energy", "definition": "The energy of the adsorbed complex less that of the reactants apart. It's negative where the gas binds, before it reacts. Only places near the reacting sites were searched.", "eV": {"r²SCAN+rVV10": -0.44, "CCSD(T) on a cluster": -0.36, "HSE06-D3(BJ)": -0.36, "rev-vdW-DF2": -0.39, "RPBE": -0.13, "ωB97M-V": -0.4}, "agreement": "The slab's 4 methods with dispersion agree on the sign, and span 0.08 eV, or 18% of r²SCAN+rVV10's value. RPBE, without dispersion, has the same sign as r²SCAN+rVV10.", "zero_point_term_to_add_eV": {"r²SCAN+rVV10": 0.08}}, {"quantity": "reaction energy", "definition": "The energy of the products apart less that of the reactants apart. It's negative where the step releases energy. The surface after was relaxed from this path's end, and may not be in its lowest form.", "eV": {"r²SCAN+rVV10": 0.39, "CCSD(T) on a cluster": 0.32, "HSE06-D3(BJ)": 0.52, "rev-vdW-DF2": 0.52, "RPBE": -0.06, "ωB97M-V": 0.42}, "agreement": "The slab's 4 methods with dispersion agree on the sign, and span 0.13 eV, or 33% of r²SCAN+rVV10's value. RPBE, without dispersion, has the opposite sign to r²SCAN+rVV10.", "zero_point_term_to_add_eV": {"r²SCAN+rVV10": 0.0}}, {"quantity": "reaction energy before anything leaves", "definition": "The energy of the path's end less that of the reactants apart.", "eV": {"r²SCAN+rVV10": 0.04, "CCSD(T) on a cluster": 0.0, "HSE06-D3(BJ)": 0.18, "rev-vdW-DF2": 0.26, "RPBE": 0.2, "ωB97M-V": 0.08}, "agreement": "The slab's 4 methods with dispersion agree on the sign, and span 0.22 eV. RPBE, without dispersion, has the same sign as r²SCAN+rVV10.", "zero_point_term_to_add_eV": {"r²SCAN+rVV10": 0.02}}, {"quantity": "desorption energy of what leaves", "definition": "The energy of the products apart less that of the path's end. It includes the surface's relaxation afterwards, and no barrier to it was searched for.", "eV": {"r²SCAN+rVV10": 0.35, "CCSD(T) on a cluster": 0.32, "HSE06-D3(BJ)": 0.34, "rev-vdW-DF2": 0.26, "RPBE": -0.26, "ωB97M-V": 0.35}, "agreement": "The slab's 4 methods with dispersion agree on the sign, and span 0.09 eV, or 26% of r²SCAN+rVV10's value. RPBE, without dispersion, has the opposite sign to r²SCAN+rVV10.", "zero_point_term_to_add_eV": {"r²SCAN+rVV10": -0.01}}], "rate_constants": {"about": "log₁₀ of rates in s⁻¹ over one saddle at one site, by harmonic transition-state theory. Each takes its method's energies, and r²SCAN+rVV10's quantum vibrations of the atoms that the zero-point terms cover, with those under 50 cm⁻¹ raised to that. The spread is that of the methods with dispersion. It isn't the whole error, since tunnelling, other paths, anharmonic motion and the other atoms' entropy are left out. None is given where a barrier is too low for the theory, or from a molecule that the method binds by under 3kT. They haven't been checked against measurements, and aren't rates of growth or etching.", "tables": [{"of": "From the gas over the saddle. It's for a free site and an ideal gas at 1 Torr, and holds while adsorbed molecules mostly desorb again. None is given where they would mostly fill the site.", "rates": [{"celsius": 25, "log10_per_second": {"r²SCAN+rVV10": -23.4, "CCSD(T) on a cluster": -32.1, "HSE06-D3(BJ)": -28.4, "rev-vdW-DF2": -24.4, "RPBE": -31.6, "ωB97M-V": -30.0}, "spread_in_decades": 8.7}, {"celsius": 250, "log10_per_second": {"r²SCAN+rVV10": -12.3, "CCSD(T) on a cluster": -17.2, "HSE06-D3(BJ)": -15.1, "rev-vdW-DF2": -12.8, "RPBE": -16.9, "ωB97M-V": -16.1}, "spread_in_decades": 4.9}, {"celsius": 600, "log10_per_second": {"r²SCAN+rVV10": -6.2, "CCSD(T) on a cluster": -9.2, "HSE06-D3(BJ)": -7.9, "rev-vdW-DF2": -6.6, "RPBE": -9.0, "ωB97M-V": -8.5}, "spread_in_decades": 3.0}]}, {"of": "From the adsorbed complex over the saddle. The molecule can desorb instead, so this doesn't rank gases by how readily they react.", "rates": [{"celsius": 25, "log10_per_second": {"r²SCAN+rVV10": -20.5, "CCSD(T) on a cluster": -27.8, "HSE06-D3(BJ)": -24.1, "rev-vdW-DF2": -20.7, "RPBE": null, "ωB97M-V": -26.4}, "spread_in_decades": 7.3}, {"celsius": 250, "log10_per_second": {"r²SCAN+rVV10": -6.5, "CCSD(T) on a cluster": -10.7, "HSE06-D3(BJ)": -8.6, "rev-vdW-DF2": -6.7, "RPBE": null, "ωB97M-V": -9.9}, "spread_in_decades": 4.2}, {"celsius": 600, "log10_per_second": {"r²SCAN+rVV10": 0.9, "CCSD(T) on a cluster": -1.6, "HSE06-D3(BJ)": -0.3, "rev-vdW-DF2": 0.8, "RPBE": null, "ωB97M-V": -1.1}, "spread_in_decades": 2.5}]}, {"of": "Backwards from the path's end over the saddle. The molecule can desorb instead, so this doesn't rank gases by how readily they react.", "rates": [{"celsius": 25, "log10_per_second": {"r²SCAN+rVV10": -13.2, "CCSD(T) on a cluster": -22.6, "HSE06-D3(BJ)": -15.8, "rev-vdW-DF2": -10.6, "RPBE": null, "ωB97M-V": -19.3}, "spread_in_decades": 12.0}, {"celsius": 250, "log10_per_second": {"r²SCAN+rVV10": -2.3, "CCSD(T) on a cluster": -7.6, "HSE06-D3(BJ)": -3.7, "rev-vdW-DF2": -0.8, "RPBE": null, "ωB97M-V": -5.7}, "spread_in_decades": 6.8}, {"celsius": 600, "log10_per_second": {"r²SCAN+rVV10": 3.6, "CCSD(T) on a cluster": 0.4, "HSE06-D3(BJ)": 2.7, "rev-vdW-DF2": 4.5, "RPBE": null, "ωB97M-V": 1.6}, "spread_in_decades": 4.1}]}]}, "notes": ["A separate search over sites and conformers found no product of this equation alone that lies more than 0.05 eV below this path's."], "states": {"about": "All of these are r²SCAN+rVV10's, unless a key names another method. An atom's number is its place in the cell, and a bonded neighbour is any atom within about 1.3 times the sum of the covalent radii, which at a saddle can be a mere contact. Energies count from the surface before the step, with any arriving gas far away. An imaginary wavenumber is from DFT's curvature along a direction that the optimiser's model gave, so its size is a lower limit. Stiff vibrations are the harmonic ones above 1300 cm⁻¹, of the atoms around the reacting bonds alone. Bader's charges are left out where their basins were doubtful, and on a slab with covalent bonds between like atoms, where their signs can mislead. Löwdin's are on another scale, and are too positive by the electrons that their orbitals miss, as their mean shows. A slab's gap and edges are those of the whole thin slab at its k-points, surface states and underside included, so they aren't the material's own. Those points omit Γ, so they can overstate even the slab's gap, and serve only to compare states. Where a molecule has no bound empty level, its LUMO is a state of its box. The dipole is the whole cell's, and is positive where its positive end is on top.", "in_order": [{"state": "the surface before the step", "is": "a minimum", "lengths_Å": {"Ge52–Ge44": 2.44}, "stiff_vibrations_per_cm": [2185], "bonded_neighbours_Å": {"Ge44": "Si51 2.39, Ge52 2.44, Ge36 2.45, Ge39 2.45", "Ge52": "F81 1.73, F80 1.74, F83 1.75, Ge44 2.44"}, "loewdin_charges_e": {"Ge44": -0.06, "Ge52": 1.43, "mean of all atoms": 0.03}, "gap_eV": {"r²SCAN+rVV10": 1.81, "HSE06-D3(BJ)": 2.22}, "band_edges_from_the_vacuum_eV": {"r²SCAN+rVV10": {"highest_filled": -5.67, "lowest_empty": -3.86}, "HSE06-D3(BJ)": {"highest_filled": -5.91, "lowest_empty": -3.68}}, "dipole_e_Å": -0.39}, {"state": "the arriving gas", "is": "a molecule of HF", "lengths_Å": {"F85–H86": 0.92}, "stiff_vibrations_per_cm": [4095], "bonded_neighbours_Å": {"F85": "H86 0.92", "H86": "F85 0.92"}, "loewdin_charges_e": {"F85": -0.46, "H86": 0.53, "mean of all atoms": 0.04}, "homo_lumo_gap_eV": {"r²SCAN+rVV10": 9.73, "HSE06-D3(BJ)": 10.74}}, {"state": "the adsorbed complex", "is": "a minimum off the path, the lowest that was found with the gas whole, which may lie at another site", "energy_eV": -0.44, "lengths_Å": {"F85–H86": 0.94, "H86–F81": 1.64, "F85–Ge56": 3.12}, "stiff_vibrations_per_cm": [2197, 3662], "bonded_neighbours_Å": {"Ge56": "H79 1.53, Si48 2.40, Si51 2.44, Ge41 2.45", "F81": "Ge52 1.76", "F85": "H86 0.94", "H86": "F85 0.94"}, "loewdin_charges_e": {"Ge56": 0.1, "F81": -0.46, "F85": -0.48, "H86": 0.49, "mean of all atoms": 0.03}, "gap_eV": {"r²SCAN+rVV10": 1.81, "HSE06-D3(BJ)": 2.22}, "dipole_e_Å": -0.43}, {"state": "the path's start", "is": "a minimum", "energy_eV": -0.34, "lengths_Å": {"Ge52–F85": 3.14, "Ge44–H86": 3.85, "F85–H86": 0.94, "Ge52–Ge44": 2.47}}, {"state": "the saddle", "is": "a saddle", "energy_eV": 1.63, "lengths_Å": {"Ge52–F85": 1.96, "Ge44–H86": 1.8, "F85–H86": 1.3, "Ge52–Ge44": 2.78}, "angles_deg": {"H86–F85–Ge52": 64, "Ge44–Ge52–F85": 79, "F85–H86–Ge44": 165, "Ge52–Ge44–H86": 40}, "imaginary_wavenumber_per_cm": 1077, "stiff_vibrations_per_cm": [2196], "bonded_neighbours_Å": {"Ge44": "H86 1.80, Si51 2.39, Ge36 2.45, Ge39 2.46, Ge52 2.78", "Ge52": "F81 1.71, F80 1.72, F83 1.77, F85 1.96, H86 1.81, Ge44 2.78", "F85": "Ge52 1.96", "H86": "Ge44 1.80, Ge52 1.81"}, "loewdin_charges_e": {"Ge44": -0.06, "Ge52": 1.63, "F85": -0.46, "H86": 0.22, "mean of all atoms": 0.03}, "gap_eV": {"r²SCAN+rVV10": 1.57, "HSE06-D3(BJ)": 2.01}, "dipole_e_Å": -0.44}, {"state": "the path's end", "is": "a minimum", "energy_eV": 0.04, "lengths_Å": {"Ge52–F85": 1.69, "Ge44–H86": 1.54, "F85–H86": 2.8, "Ge52–Ge44": 4.06}, "stiff_vibrations_per_cm": [2031, 2165], "bonded_neighbours_Å": {"Ge44": "H86 1.54, Si51 2.38, Ge36 2.43, Ge39 2.45", "Ge52": "F81 1.69, F85 1.69, F83 1.69, F80 1.69", "F85": "Ge52 1.69", "H86": "Ge44 1.54"}, "loewdin_charges_e": {"Ge44": 0.06, "Ge52": 2.0, "F85": -0.45, "H86": -0.06, "mean of all atoms": 0.03}, "gap_eV": {"r²SCAN+rVV10": 1.82, "HSE06-D3(BJ)": 2.23}, "dipole_e_Å": -0.03}, {"state": "the surface after the step", "is": "a minimum", "lengths_Å": {"Ge44–H86": 1.53}, "stiff_vibrations_per_cm": [2066, 2164], "bonded_neighbours_Å": {"Ge44": "H86 1.53, Si51 2.37, Ge36 2.43, Ge39 2.45", "H86": "Ge44 1.53"}, "loewdin_charges_e": {"Ge44": 0.06, "H86": -0.03, "mean of all atoms": 0.03}, "gap_eV": {"r²SCAN+rVV10": 1.82, "HSE06-D3(BJ)": 2.23}, "band_edges_from_the_vacuum_eV": {"r²SCAN+rVV10": {"highest_filled": -5.09, "lowest_empty": -3.27}, "HSE06-D3(BJ)": {"highest_filled": -5.31, "lowest_empty": -3.08}}, "dipole_e_Å": 0.02}, {"state": "the leaving gas", "is": "a molecule of GeF₄", "lengths_Å": {"Ge52–F85": 1.69}, "bonded_neighbours_Å": {"Ge52": "F83 1.69, F80 1.69, F81 1.69, F85 1.69", "F85": "Ge52 1.69"}, "loewdin_charges_e": {"Ge52": 2.04, "F85": -0.45, "mean of all atoms": 0.05}, "homo_lumo_gap_eV": {"r²SCAN+rVV10": 8.29, "HSE06-D3(BJ)": 9.84}}]}, "structures": {"about": "Positions in Å of the reacting groups and the atoms that hold them, with the vacuum along +z. The minima and saddles are r²SCAN+rVV10's. The slab is periodic in its plane, so two bonded atoms may be printed a cell apart.", "the path's start": "Ge36 5.59 2.85 12.49; Ge39 8.36 -0.06 12.64; Ge44 6.74 1.27 13.96; Si51 4.87 0.36 15.14; Ge52 8.09 2.07 15.87; F80 7.65 1.03 17.23; F81 8.20 3.54 16.78; F83 9.77 1.62 15.73; F85 5.49 2.39 17.59; H86 6.23 1.82 17.74", "the saddle": "Ge36 5.58 2.85 12.45; Ge39 8.39 -0.07 12.62; Ge44 6.75 1.25 13.89; Si51 4.90 0.35 15.11; Ge52 8.38 1.99 16.03; F80 8.12 0.54 16.91; F81 9.22 3.05 17.08; F83 9.80 1.46 15.11; F85 6.68 2.82 16.54; H86 6.74 2.33 15.34", "the path's end": "Ge36 5.58 2.81 12.43; Ge39 8.34 -0.04 12.62; Ge44 6.78 1.32 13.93; Si51 4.94 0.41 15.12; Ge52 8.82 1.35 17.44; F80 8.37 -0.01 16.54; F81 9.44 0.83 18.92; F83 10.00 2.26 16.65; F85 7.46 2.32 17.73; H86 7.57 2.18 14.93"}, "notes_on_the_results": {"doubts": ["Another proposed path, which might be lower, came to nothing in DFT. The path has a hump, beyond which no minimum was found."]}, "run_times": ["r²SCAN+rVV10 relaxation, with the learned potential PET-MAD choosing the steps, 16 runs (80 to 86 atoms): 40 to 205 s each on 16 vCPUs (AMD EPYC, Intel Xeon).", "r²SCAN+rVV10 single point, with a search for lower electronic states, 19 runs (80 to 86 atoms): 75 to 217 s each on 16 vCPUs (AMD EPYC, Intel Xeon).", "search for the lowest product with the learned potential PET-MAD and D3(BJ), 3 runs (82 to 86 atoms): 120 to 320 s each on 16 vCPUs (AMD EPYC, Intel Xeon).", "r²SCAN+rVV10 relaxation of a molecule in the DFT code, with the learned potential PET-MAD choosing the steps, 3 runs (2 to 5 atoms): 11 to 31 s each on 8 vCPUs (AMD EPYC).", "r²SCAN+rVV10 single point of a molecule in the DFT code, with a search for lower electronic states, 3 runs (2 to 5 atoms): 15 to 29 s each on 8 vCPUs (AMD EPYC).", "relaxations with the learned potential PET-MAD and D3(BJ) (84 atoms): 276 s on 8 vCPUs (AMD EPYC).", "search for the step's paths with the learned potential PET-MAD and D3(BJ) (86 atoms): 3,445 s on 16 vCPUs (AMD EPYC).", "starts for a second search with the learned potential PET-MAD and D3(BJ) (86 atoms): 272 s on 8 vCPUs (AMD EPYC).", "searches for saddles and their ends with a learned potential, and not DFT (86 atoms): 13 s on one shared H100.", "single points on a second search's paths with the learned potential PET-MAD and D3(BJ) (86 atoms): 70 s on 4 vCPUs (AMD EPYC).", "r²SCAN+rVV10 search for saddles and their ends in the DFT code, with the learned potential PET-MAD choosing the steps (86 atoms): 4,114 s on 16 vCPUs (Intel Xeon).", "first guesses at the step's saddles with the learned potential PET-MAD and D3(BJ) (86 atoms): 235 s on 16 vCPUs (AMD EPYC).", "relaxations with a learned potential, and not DFT (81 atoms): 19 s on one shared H100.", "checks of the proposed structures with the learned potential PET-MAD and D3(BJ) (86 atoms): 28 s on 8 vCPUs (AMD EPYC).", "rev-vdW-DF2 single point of a molecule in the DFT code, with a search for lower electronic states, 2 runs (2 to 5 atoms): 9 to 19 s each on 8 vCPUs (AMD EPYC, Intel Xeon).", "RPBE single point of a molecule in the DFT code, with a search for lower electronic states, 2 runs (2 to 5 atoms): 6 to 11 s each on 8 vCPUs (AMD EPYC).", "HSE06-D3(BJ) single point of a molecule in the DFT code, with a search for lower electronic states, 2 runs (2 to 5 atoms): 12 to 15 s each on 8 vCPUs (AMD EPYC).", "ωB97M-V single point of a molecule in the DFT code, with a search for lower electronic states, 2 runs (2 to 5 atoms): 30 to 44 s each on 8 vCPUs (AMD EPYC).", "rev-vdW-DF2 single point, with a search for lower electronic states (84 atoms): 85 s on 16 vCPUs (AMD EPYC).", "RPBE single point, with a search for lower electronic states (84 atoms): 60 s on 16 vCPUs (AMD EPYC).", "HSE06-D3(BJ) single point, with a search for lower electronic states (84 atoms): 28 s on one H200.", "ωB97M-V single point, with a search for lower electronic states (84 atoms): 58 s on one H200.", "rev-vdW-DF2 single points on 4 structures in the DFT code, with a search for lower electronic states (86 atoms): 246 s on 16 vCPUs (AMD EPYC).", "RPBE single points on 4 structures in the DFT code, with a search for lower electronic states (86 atoms): 242 s on 16 vCPUs (AMD EPYC).", "HSE06-D3(BJ) single points on 4 structures in the DFT code, with a search for lower electronic states (86 atoms): 86 s on one H200.", "ωB97M-V single points on 4 structures in the DFT code, with a search for lower electronic states (86 atoms): 201 s on one H200.", "r²SCAN+rVV10 force constants by finite differences in the DFT code, 5 runs (81 to 86 atoms): 375 to 937 s each on 16 vCPUs (AMD EPYC).", "r²SCAN+rVV10 force constants by finite differences in the DFT code, 2 runs (2 to 5 atoms): 25 to 125 s each on 8 vCPUs (AMD EPYC, Intel Xeon).", "single points of a molecule or a capped cluster in HSE06-D3(BJ), ωB97M-V, r²SCAN+rVV10, in a triple-zeta basis, in the DFT code, 7 runs (2 to 19 atoms): 3 to 39 s each on 8 vCPUs (AMD EPYC).", "CCSD(T) of a molecule or a capped cluster in a triple-zeta basis, with MP2 in a quadruple-zeta one, in the DFT code, 4 runs (17 to 19 atoms): 69 to 87 s each on 32 vCPUs (AMD EPYC, Intel Xeon).", "CCSD(T) of a molecule or a capped cluster in a triple-zeta basis, with MP2 in a quadruple-zeta one, in the DFT code, 2 runs (2 to 5 atoms): 4 to 24 s each on 8 vCPUs (AMD EPYC).", "CCSD(T) of a molecule or a capped cluster in a triple-zeta basis, with MP2 in a quadruple-zeta one, in the DFT code (14 atoms): 103 s on 16 vCPUs (Intel Xeon)."]}